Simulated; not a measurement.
{"formula": "Ga2O3", "crystal": "α-Ga2O3", "space_group": "R-3c", "property": "how much a point defect lowers the lattice thermal conductivity", "of": {"defect": "As on O's site", "site": "18e (0.3033, 0, 0.25)", "charge": 5, "unpaired_electrons": 0, "guest's_distance_from_that_site_in_r²SCAN_Å": 1.13, "masses_amu": {"As": 74.9, "O": 16.0}, "1e20_per_cm3_as_percent_of_the_atoms": 0.097}, "series": ["Defects on O's site in α-Ga2O3, at a charge of +5, as scatterers of heat", "As on O's site in α-Ga2O3, at each charge, as a scatterer of heat", "As on O's site in different crystals, at a charge of +5, as a scatterer of heat"], "method": {"programs": "VASP 6.6.1 for the forces, phono3py 4.13 for three-phonon scattering and the Boltzmann equation, FourPhonon 1.3 for four-phonon scattering, and our own scripts for the sum over the three lowest branches, isotope scattering (by Tamura's formula), relaxations, force constants and T-matrix", "steps": ["The defect's spin and starting structure were taken from a separate search of ours in VASP, among several structures. By that search's energies in r²SCAN, set against HSE06's band edges, this is its stable charge for Fermi levels from 0.21 to 2.36 eV above the valence-band top, in a gap of 4.64 eV.", "It was relaxed in r²SCAN in supercells of 80 and 160 sites, and from r²SCAN's structure in HSE06 and in PBEsol in 80, each at that method's own lattice constants, in a uniform background charge. Its distances and stretching constants are given for the large supercell in r²SCAN, and for the small one in the other two.", "In each of those, force constants were calculated for the guest and its first neighbours, and for any far-moved or spin-bearing atoms and their neighbours, by moves of ±0.02 Å, with symmetry used for equivalent atoms. In r²SCAN's small supercell that was done for the nearest 28 atoms, out to about the second neighbours, and every method takes the outer ones' part from there. HSE06 and PBEsol take the change from the small supercell to the large one from r²SCAN. Further out, to about 8 Å, the change in the force constants comes from the defect's strain and the pure crystal's third-order constants.", "Each phonon's rate of scattering is the T-matrix's, which holds to all orders for one defect in an endless crystal (after Mingo and others, 2010). It's averaged over the defect's orientations, multiplied by the concentration, and added to the phonon's other rates. A rate that is given for a frequency is a weighted mean over the phonons within about 12% of it, each scaled to it as the fourth power (or within about 20% and as the square, for the pure crystal's). So near a sharp resonance it can be far from the rate at that very frequency. Mass and bonds interfere, so their separate parts don't add up to the whole. A resonance here is a frequency at which one scattering channel's phase shift rises through an odd multiple of π/2, where that channel scatters as strongly as it can. It may be sharp or very broad, and is counted only if the shift goes on by at least 0.1π before it falls back. The shifts are found with the crystal's spectrum smoothed over about 0.2% of its highest frequency, so a resonance that needs a sharper feature of that spectrum, such as a flat band's edge, isn't counted. In 200 tests on coarser grids of frequencies and wavevectors, 96% gave the same result within 3%. In the others the lowest resonance moved by up to 60%, or was found on only one grid.", "The pure crystal was relaxed in each method, at 0 K and with no thermal expansion. HSE06's was relaxed in r²SCAN with the hybrid's change in the forces and stress added, as found in a supercell of 80 atoms.", "Its harmonic force constants come from moving each atom by ±0.02 Å, in r²SCAN in a supercell of 160 atoms. HSE06's and PBEsol's are those, plus the method's own difference from r²SCAN in 80 atoms. Each supercell has one k-point, away from Γ, and a cutoff of 420 eV. The dipoles' long-range part has VASP's Born charges in PBEsol, and the electronic permittivity in r²SCAN from our DFT code. It's multiplied by 1.05 in HSE06 and 0.90 in PBEsol, as fitted to their distant force constants.", "Its third- and fourth-order constants were fitted to the forces in small, randomly shaken supercells, in r²SCAN and in PBEsol. HSE06 has no fit of its own. It takes r²SCAN's, with the third order multiplied by 0.96, the ratio of the two methods' cubic forces in one shaken supercell.", "The conductivity is the lattice's alone, with three-phonon, four-phonon and natural isotope scattering, and is a mean over directions unless one is named. Relaxation times were summed over a mesh of 2,535 wavevectors, except in the three lowest branches, which our own script summed over 6,000 distinct ones that crowd towards Γ. There the three- and four-phonon rates are interpolated, with the three-phonon ones near Γ calculated on meshes two and four times as fine. For longer waves than were calculated, both are taken to fall as the square of the frequency. What the full solution of the Boltzmann equation adds to the relaxation times' result was taken from a mesh of 441 wavevectors, and the tunnelling between branches was added."], "known_error": "This method missed our pass mark against measurements at 300 K. For 11 impurities that give few free carriers, r²SCAN's added thermal resistivity is typically off by a factor of 1.6, either way, where the mark was 1.5. The worst three are off by 2.5 to 3, and the conductivity itself typically by 22%. Of 21 pairs of their samples that differ clearly, 15 are in the right order. A twelfth impurity gave no result. No oxide is in that check. It's much worse for dopants that give free carriers. For five in Si, 3C-SiC and GaN, the measured added resistivity is typically four times r²SCAN's, and can be far more, probably because the carriers' own scattering is left out. So these values aren't those of a crystal with that many free carriers. The change in the force constants is cut off beyond the nearest atoms, in every method alike. Against r²SCAN's own forces for a frozen sound wave, on ten dopants, that put the bonds' part of the scattering off by about 10% in the middle of the acoustic band, and by a typical factor of 1.5 (2.7 at worst) at the lowest frequencies tested, either way. Against published calculations of 12 defects, r²SCAN's added resistivity is within 40% for nine. For three shallow dopants it's about two to four times smaller than theirs, which we haven't explained."}, "results": {"r²SCAN": {"mean_conductivity_at_300_K_without_free_carriers_W_per_m_K": {"pure": 16.2, "1e17 per cm³": 16.2, "1e18 per cm³": 15.9, "1e19 per cm³": 14.2, "1e20 per cm³": 8.68, "1e21 per cm³": 3.62}, "defects_per_cm3_that_lower_it_by": {"a tenth": 7.7e+18, "half": 1.2e+20}, "with_1e20_defects_per_cm3": {"fall_at_300_K_percent": 46, "added_thermal_resistivity_at_300_K_m_K_per_kW": 53, "conductivity_at_300_K_with_part_of_the_scattering_W_per_m_K": {"the change of mass alone": 15.6, "the change of the bonds alone": 8.88}, "other_conductivities_W_per_m_K": {"across c, at 300 K": {"pure": 16.4, "with_defects": 8.85}, "along c, at 300 K": {"pure": 15.7, "with_defects": 8.35}, "at 200 K": {"pure": 28.0, "with_defects": 11.5}, "at 400 K": {"pure": 11.6, "with_defects": 7.15}, "at 600 K": {"pure": 7.45, "with_defects": 5.38}, "with boundaries that limit free paths to 20 nm, at 300 K": {"pure": 5.98, "with_defects": 4.22}, "with boundaries that limit free paths to 100 nm, at 300 K": {"pure": 9.24, "with_defects": 5.36}, "with boundaries that limit free paths to 1000 nm, at 300 K": {"pure": 13.1, "with_defects": 6.64}}, "below_which_half_of_the_heat_is_carried_by_relaxation_times_at_300_K": {"frequency_THz": {"pure": 2.6}, "free_path_nm": {"pure": 65}}, "mean_scattering_rates_of_phonons_at_300_K_per_ns": {"1.5 THz": {"by_the_defects": 280, "by_their_mass_alone": 0.18, "by_their_bonds_alone": 98, "in_the_pure_crystal": 40}, "2 THz": {"by_the_defects": 220, "by_their_mass_alone": 0.61, "by_their_bonds_alone": 240, "in_the_pure_crystal": 70}, "3 THz": {"by_the_defects": 390, "by_their_mass_alone": 4.1, "by_their_bonds_alone": 390, "in_the_pure_crystal": 180}, "4 THz": {"by_the_defects": 260, "by_their_mass_alone": 12, "by_their_bonds_alone": 260, "in_the_pure_crystal": 370}, "6 THz": {"by_the_defects": 270, "by_their_mass_alone": 18, "by_their_bonds_alone": 280, "in_the_pure_crystal": 420}, "8 THz": {"by_the_defects": 290, "by_their_mass_alone": 18, "by_their_bonds_alone": 290, "in_the_pure_crystal": 850}}}, "the_guest's_neighbours": [{"to": "1 O", "distance_Å": 1.74, "stretching_constant_eV_per_Å2": 23.4}, {"to": "1 O", "distance_Å": 1.77, "stretching_constant_eV_per_Å2": 18.1}, {"to": "1 O", "distance_Å": 2.07, "stretching_constant_eV_per_Å2": 0.4}, {"to": "1 Ga", "distance_Å": 2.83, "stretching_constant_eV_per_Å2": 5.2}, {"to": "1 Ga", "stretching_constant_eV_per_Å2": 2.4}, {"to": "1 Ga", "distance_Å": 2.96, "stretching_constant_eV_per_Å2": 1.9}, {"to": "1 Ga", "distance_Å": 3.07, "stretching_constant_eV_per_Å2": 2.8}], "O's_neighbours_in_the_pure_crystal": [{"to": "2 Ga", "distance_Å": 1.93, "stretching_constant_eV_per_Å2": 6.8}, {"to": "2 Ga", "distance_Å": 2.07, "stretching_constant_eV_per_Å2": 1.5}], "principal_stiffnesses_against_moving_that_atom_alone_eV_per_Å2": {"As": [11.1, 25.9, 33.1], "O in the pure crystal": [9.3, 15.6, 21.4]}}, "HSE06": {"mean_conductivity_at_300_K_without_free_carriers_W_per_m_K": {"pure": 14.6, "1e17 per cm³": 14.5, "1e18 per cm³": 14.3, "1e19 per cm³": 12.8, "1e20 per cm³": 7.92, "1e21 per cm³": 3.35}, "defects_per_cm3_that_lower_it_by": {"a tenth": 7.9e+18, "half": 1.3e+20}, "with_1e20_defects_per_cm3": {"fall_at_300_K_percent": 46, "added_thermal_resistivity_at_300_K_m_K_per_kW": 58, "conductivity_at_300_K_with_part_of_the_scattering_W_per_m_K": {"the change of mass alone": 14.1, "the change of the bonds alone": 8.05}, "other_conductivities_W_per_m_K": {"across c, at 300 K": {"pure": 14.7, "with_defects": 8.03}, "along c, at 300 K": {"pure": 14.4, "with_defects": 7.69}, "at 200 K": {"pure": 24.8, "with_defects": 10.3}, "at 400 K": {"pure": 10.4, "with_defects": 6.55}, "at 600 K": {"pure": 6.83, "with_defects": 4.98}, "with boundaries that limit free paths to 20 nm, at 300 K": {"pure": 5.68, "with_defects": 4.06}, "with boundaries that limit free paths to 100 nm, at 300 K": {"pure": 8.57, "with_defects": 5.07}, "with boundaries that limit free paths to 1000 nm, at 300 K": {"pure": 11.9, "with_defects": 6.16}}, "below_which_half_of_the_heat_is_carried_by_relaxation_times_at_300_K": {"frequency_THz": {"pure": 2.6}, "free_path_nm": {"pure": 58}}, "mean_scattering_rates_of_phonons_at_300_K_per_ns": {"1.5 THz": {"by_the_defects": 320, "by_their_mass_alone": 0.18, "by_their_bonds_alone": 180, "in_the_pure_crystal": 47}, "2 THz": {"by_the_defects": 260, "by_their_mass_alone": 0.62, "by_their_bonds_alone": 230, "in_the_pure_crystal": 82}, "3 THz": {"by_the_defects": 380, "by_their_mass_alone": 4.1, "by_their_bonds_alone": 390, "in_the_pure_crystal": 220}, "4 THz": {"by_the_defects": 270, "by_their_mass_alone": 9.5, "by_their_bonds_alone": 270, "in_the_pure_crystal": 420}, "6 THz": {"by_the_defects": 280, "by_their_mass_alone": 16, "by_their_bonds_alone": 290, "in_the_pure_crystal": 470}, "8 THz": {"by_the_defects": 290, "by_their_mass_alone": 18, "by_their_bonds_alone": 290, "in_the_pure_crystal": 980}}}, "lowest_resonance": {"frequency_THz": 1.5}, "the_guest's_neighbours": [{"to": "1 O", "distance_Å": 1.73, "stretching_constant_eV_per_Å2": 24.0}, {"to": "1 O", "distance_Å": 1.76, "stretching_constant_eV_per_Å2": 18.8}, {"to": "1 O", "distance_Å": 2.03, "stretching_constant_eV_per_Å2": 1.1}, {"to": "1 Ga", "distance_Å": 2.87, "stretching_constant_eV_per_Å2": 5.3}, {"to": "1 Ga", "distance_Å": 2.89, "stretching_constant_eV_per_Å2": 2.6}, {"to": "1 Ga", "distance_Å": 2.93, "stretching_constant_eV_per_Å2": 2.4}, {"to": "1 Ga", "distance_Å": 3.19, "stretching_constant_eV_per_Å2": 2.7}], "O's_neighbours_in_the_pure_crystal": [{"to": "2 Ga", "distance_Å": 1.92, "stretching_constant_eV_per_Å2": 6.3}, {"to": "2 Ga", "distance_Å": 2.08, "stretching_constant_eV_per_Å2": 1.1}], "principal_stiffnesses_against_moving_that_atom_alone_eV_per_Å2": {"As": [14.8, 25.5, 34.2], "O in the pure crystal": [9.4, 15.5, 21.3]}}, "PBEsol": {"mean_conductivity_at_300_K_without_free_carriers_W_per_m_K": {"pure": 15.1, "1e17 per cm³": 15.1, "1e18 per cm³": 14.9, "1e19 per cm³": 13.2, "1e20 per cm³": 8.12, "1e21 per cm³": 3.4}, "defects_per_cm3_that_lower_it_by": {"a tenth": 7.6e+18, "half": 1.3e+20}, "with_1e20_defects_per_cm3": {"fall_at_300_K_percent": 46, "added_thermal_resistivity_at_300_K_m_K_per_kW": 57, "conductivity_at_300_K_with_part_of_the_scattering_W_per_m_K": {"the change of mass alone": 14.6, "the change of the bonds alone": 8.29}, "other_conductivities_W_per_m_K": {"across c, at 300 K": {"pure": 15.4, "with_defects": 8.36}, "along c, at 300 K": {"pure": 14.4, "with_defects": 7.64}, "at 200 K": {"pure": 26.0, "with_defects": 10.8}, "at 400 K": {"pure": 10.8, "with_defects": 6.66}, "at 600 K": {"pure": 6.99, "with_defects": 5.03}, "with boundaries that limit free paths to 20 nm, at 300 K": {"pure": 5.72, "with_defects": 4.04}, "with boundaries that limit free paths to 100 nm, at 300 K": {"pure": 8.75, "with_defects": 5.09}, "with boundaries that limit free paths to 1000 nm, at 300 K": {"pure": 12.3, "with_defects": 6.26}}, "below_which_half_of_the_heat_is_carried_by_relaxation_times_at_300_K": {"frequency_THz": {"pure": 2.5}, "free_path_nm": {"pure": 62}}, "mean_scattering_rates_of_phonons_at_300_K_per_ns": {"1.5 THz": {"by_the_defects": 280, "by_their_mass_alone": 0.2, "by_their_bonds_alone": 120, "in_the_pure_crystal": 43}, "2 THz": {"by_the_defects": 280, "by_their_mass_alone": 0.71, "by_their_bonds_alone": 310, "in_the_pure_crystal": 75}, "3 THz": {"by_the_defects": 340, "by_their_mass_alone": 5.1, "by_their_bonds_alone": 340, "in_the_pure_crystal": 200}, "4 THz": {"by_the_defects": 230, "by_their_mass_alone": 11, "by_their_bonds_alone": 230, "in_the_pure_crystal": 380}, "6 THz": {"by_the_defects": 270, "by_their_mass_alone": 15, "by_their_bonds_alone": 270, "in_the_pure_crystal": 420}, "8 THz": {"by_the_defects": 270, "by_their_mass_alone": 20, "by_their_bonds_alone": 260, "in_the_pure_crystal": 940}}}, "the_guest's_neighbours": [{"to": "1 O", "distance_Å": 1.75, "stretching_constant_eV_per_Å2": 21.4}, {"to": "1 O"}, {"to": "1 O", "stretching_constant_eV_per_Å2": -0.6}, {"to": "1 Ga"}, {"to": "2 Ga", "distance_Å": 2.92, "stretching_constant_eV_per_Å2": 2.1}, {"to": "1 Ga", "distance_Å": 3.14, "stretching_constant_eV_per_Å2": 2.6}], "O's_neighbours_in_the_pure_crystal": [{"to": "2 Ga", "distance_Å": 1.93, "stretching_constant_eV_per_Å2": 6.1}, {"to": "2 Ga", "distance_Å": 2.08, "stretching_constant_eV_per_Å2": 1.3}], "principal_stiffnesses_against_moving_that_atom_alone_eV_per_Å2": {"As": [10.9, 22.8, 29.5], "O in the pure crystal": [8.5, 14.4, 19.7]}}}, "structure": {"host": {"cell_in_Å": {"r²SCAN": {"a": 4.996, "c": 13.465}, "HSE06": {"a": 4.986, "c": 13.454}, "PBEsol": {"a": 5.004, "c": 13.452}}, "sites_in_r²SCAN": [["Ga", "12c", 0.0, 0.0, 0.1448], ["O", "18e", 0.3033, 0.0, 0.25]], "starting_structure": "a measured one from the Crystallography Open Database"}, "the_guest's_place_in_r²SCAN_as_fractions_of_the_cell": [0.065, 0.965, 0.236], "nearby_atoms_in_r²SCAN_in_Å_from_the_guest_with_x_along_a_and_y_in_the_plane_of_a_and_b": [["As", 0.0, 0.0, 0.0], ["O", -1.18, -1.25, 0.22], ["O", -1.1, 1.38, 0.13], ["O", 0.41, -1.08, -1.72], ["O", 0.58, 1.66, -2.07], ["Ga", -0.46, 0.23, -2.78], ["O", 0.57, -1.33, 2.46], ["Ga", 2.21, -1.43, 1.18], ["Ga", -0.44, -2.83, -0.65], ["Ga", 2.24, 1.77, -0.78], ["O", 0.42, 1.69, 2.4], ["O", -2.21, 0.25, -2.08], ["Ga", -0.43, 0.15, 3.04], ["O", 1.3, -2.8, 0.21], ["Ga", -0.4, 3.0, 1.05], ["O", -2.2, 0.04, 2.46]]}, "notes": {"on all the methods": ["These values are for this defect alone, spread at random, with no clusters or precipitates. The higher concentrations may be far more than the crystal can dissolve.", "A charged defect comes with free carriers or with other defects that balance its charge, and their own scattering is left out, as is any heat that carriers conduct. For a shallow dopant, the free carriers can scatter more than the dopant does.", "The charge's pull on the ions is included only within the supercell. In 16 tests in r²SCAN, carrying it on to 11 Å by Coulomb's law typically raised the added resistivity by about 10% (from −4 to +21%), so it's probably a little low here, unless other charges screen that pull. The rates at the lowest frequencies typically rose by half, and at most nearly threefold, while some others fell. In 56 more tests it moved the lowest resonance by over 10% in about a tenth, and at most by a factor of two.", "In r²SCAN the guest has moved 1.1 Å off the site of the O that it replaces, so it isn't a plain substitution, and is more like an interstitial beside a vacancy.", "Spin–orbit coupling is left out.", "In r²SCAN, the added resistivity at 1e20 per cm³ changes by 2.2% without the finest mesh of wavevectors, by relaxation times, and by 2.3% if the second neighbours' own force constants come from the strain alone.", "One of the pure crystal's shear moduli can be found from its long waves in two ways, which elasticity requires to agree. As speeds of sound, they differ by 13% in r²SCAN, probably from errors in the supercell's most distant force constants. ", "The pure crystal's own force constants and scattering rates were calculated once beforehand, in 842 core-hours, which the runs below leave out.", "VASP prints its BRMIX warning once in a charged cell's first, rough run, since that starts from neutral atoms' density. That one is harmless."], "on r²SCAN": ["One distortion of the atoms around the defect is nearly unstable, with 4.8% of its stiffness in the pure crystal. Small errors in the force constants then matter much, so these values are rough."], "on HSE06": ["One distortion of the atoms around the defect is nearly unstable, with 4.3% of its stiffness in the pure crystal. Small errors in the force constants then matter much, so these values are rough."], "on PBEsol": ["One distortion of the atoms around the defect is nearly unstable, with 4.9% of its stiffness in the pure crystal. Small errors in the force constants then matter much, so these values are rough."]}, "run_times": ["r²SCAN relaxation in VASP, 2 runs (80 atoms): 644 to 1,568 s each on 16 vCPUs (AMD EPYC, Intel Xeon).", "r²SCAN force constants in VASP, 7 runs (80 atoms): 2,554 to 3,532 s each on 16 vCPUs (AMD EPYC, Intel Xeon).", "the change in the force constants, and the supercell's stability, 8 runs: 2 s each on 4 vCPUs (AMD EPYC, Intel Xeon).", "r²SCAN relaxation in VASP, 4 runs (160 atoms): 1,751 to 3,063 s each on 32 vCPUs (AMD EPYC).", "r²SCAN force constants in VASP, 21 runs (160 atoms): 1,794 to 3,340 s each on 32 vCPUs (AMD EPYC, Intel Xeon).", "the change in the force constants, matched between the supercells, 3 runs: 2 to 3 s each on 4 vCPUs (AMD EPYC).", "the T-matrix, and the Boltzmann equation in phono3py, 3 runs: 211 to 344 s each on 16 vCPUs (AMD EPYC, Intel Xeon).", "the scattering's phase shifts, for any resonances, 3 runs: 76 to 111 s each on 16 vCPUs (AMD EPYC, Intel Xeon).", "HSE06 relaxation in VASP, 3 runs (80 atoms): 1,258 to 1,940 s each on 32 vCPUs (AMD EPYC, Intel Xeon).", "HSE06 force constants in VASP, 21 runs (80 atoms): 1,609 to 2,966 s each on 32 vCPUs (AMD EPYC, Intel Xeon).", "PBEsol relaxation in VASP (80 atoms): 846 s on 16 vCPUs (AMD EPYC).", "PBEsol force constants in VASP, 3 runs (80 atoms): 542 to 4,404 s each on 16 vCPUs (AMD EPYC, Intel Xeon)."]}